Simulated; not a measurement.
{"formula": "KSnI2Br", "space_group": "P2_1/m", "property": "Mössbauer parameters", "of": {"nucleus": "119Sn"}, "method": {"name": "r²SCAN+rVV10", "program": "dft", "known_error": "In our tests its isomer shifts missed 27 measured ones by 0.12 mm/s on average, and its splittings were typically a quarter off, and too large for tin(II)."}, "notes": ["The parameters are for atoms at rest. Velocities are for the γ ray of 23.87 keV. The splitting has the sign of eQVzz, for the excited level's tabulated quadrupole moment Q of −132 mb (Stone, IAEA, INDC(NDS)-0833, 2021).", "The isomer shift is against CaSnO₃ or SnO₂, from the density at the nucleus by a straight line that is fitted to the measured shifts of 27 sites. How well it ranks similar crystals hasn't been tested.", "Spin–orbit coupling is left out, which can move the gradients at and beside Sn and I. In our tests it moved some heavy elements' by next to nothing, and Bi's in Bi₂Se₃ by over half.", "The remaining notes are on the crystal's structure and ground state.", "The gap of a halide in r²SCAN+rVV10 is typically 25 to 35% too narrow, by our tests."], "structure": {"cell": {"a": 5.947, "b": 8.598, "c": 8.525, "beta": 109.34}, "sites": [["K", "2e", 0.1816, 0.25, 0.3511], ["Sn", "2e", 0.4815, 0.25, 0.9567], ["I", "4f", 0.3435, 0.508, 0.7008], ["Br", "2e", 0.9325, 0.25, 0.9494]], "relaxed_in": "r²SCAN+rVV10", "starting_structure": "a calculated one, made by putting other elements into a structure from the Materials Project or the Crystallography Open Database and relaxing it with the learned potential PET-OMat"}, "values": {"sites": {"Sn": {"isomer_shift_mm_per_s": 3.85, "quadrupole_splitting_mm_per_s": 0.54, "Vzz_1e21_V_per_m2": -6.57, "asymmetry": 0.06, "Vzz_axis": "at 23° to its shortest bond (to Br)"}}}, "ground_state": {"method": "r²SCAN+rVV10", "program": "dft", "energy_above_hull_meV_per_atom": 44, "magnetic_order": "none"}, "notes_on_the_results": {"notes": ["By Löwdin's projections, Sn's valence shell holds 1.92 s and 1.65 p electrons, of which the p orbital along the axis of Vzz holds 0.57 electrons, and the two across it 0.54 each on average. These counts move charge from anions to cations, so they compare only between sites with like neighbours, and to about 0.03 electron. In our tests an imbalance of under 0.2 electron followed the gradient poorly. In a few test crystals an s electron was worth about +3.6 mm/s of shift, and a p electron −0.4."]}, "run_times": {"this_property": ["r²SCAN+rVV10 single point with electric field gradients (10 atoms, 108 k-points): 7 s on 16 vCPUs (AMD EPYC).", "r²SCAN+rVV10 single point (10 atoms, 108 k-points): 20 s on 16 vCPUs (Intel Xeon).", "Together these used 7.2 vCPU-minutes."]}}